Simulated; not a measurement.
{"formula": "CdSnO3", "space_group": "Pnma", "property": "orbital make-up of the electronic states", "method": {"name": "r²SCAN, with Löwdin's projections of the states", "program": "our DFT code", "known_error": "In our tests on 61 crystals, our DFT code and VASP agreed within 0.05 eV on a centre and 1 point on a share nine times in ten, but another choice of orbitals often changes a share by 10 to 60% of itself, and typically moves a centre by 0.1 eV, or by 0.3 for an early metal's d and 0.7 for a metal's p."}, "notes": ["Our DFT code projects the states on free atoms' orbitals, made orthogonal by Löwdin's method, and our own script averages over energy, so counts and shares are approximate.", "A shell's centre is the mean energy of the middle 80% of its filled states, over all its element's atoms, and its marks are the means around their 10% and 90% points. Its count includes its share of the bonds, so a formally empty shell has one too.", "What a shell has below the lowest energy that is counted, as in the 2s bands of N, O and F, is left out, so its count can be short.", "In our tests against measurement (in arXiv:1505.05245 and arXiv:2007.11150), r²SCAN put the d states of Zn and Cd 1.6 to 3.2 eV too high.", "Energies are from the valence-band top, and states are counted down to −12 eV, or −17 for Cd 4d and Sn 5s. A shell may have gaps between its marks, so its centre is a mean and needn't be a level. Weight in a distant band can pull a mark far out, and the centre too.", "The shares of the highest filled and the lowest empty state are means over any states that are degenerate with them. Those within 0.3 eV can differ, since a flatter band nearby can outweigh that state.", "These states are calculated without spin–orbit coupling, which would split Sn 5p.", "The remaining notes are on the crystal's structure and ground state.", "A real form can lie above another if it is made at high pressure or temperature. DFT can also misrank two forms, as r²SCAN puts rutile above anatase, and hcp Co above bcc.", "The gap of an oxide of Zn, Cd, In or tetravalent Sn in r²SCAN is often half the real one."], "caution": "Some of these results are doubtful; see the notes after them.", "values": {"filled_shells": {"Cd 4d": {"electrons_per_atom": 10.0, "centre_eV": -6.19, "lower_mark_eV": -6.7, "upper_mark_eV": -4.7}, "Sn 5s": {"electrons_per_atom": 0.6, "centre_eV": -6.44, "lower_mark_eV": -8.3, "upper_mark_eV": -4.0}, "Sn 5p": {"electrons_per_atom": 0.9, "centre_eV": -3.83, "lower_mark_eV": -6.4, "upper_mark_eV": -1.9}, "O 2p": {"electrons_per_atom": 5.1, "centre_eV": -2.04, "lower_mark_eV": -5.5, "upper_mark_eV": -0.4}}, "shares_within_0.3_eV_of_the_valence_band_top_percent": {"O 2p": 92, "Cd 4d": 6, "the rest": 2}, "shares_within_0.3_eV_of_the_conduction_band_bottom_percent": {"Sn 5s": 28, "O 2p": 9, "Sn 5p": 1, "the rest": 62}, "shares_of_the_highest_filled_state_percent": {"O 2p": 93, "Cd 4d": 6, "the rest": 1}, "shares_of_the_lowest_empty_state_percent": {"Sn 5s": 29, "O 2p": 3, "the rest": 68}}, "structure": {"cell": {"a": 5.6, "b": 7.904, "c": 5.476}, "sites": [["Cd", "4c", 0.0462, 0.25, 0.4883], ["Sn", "4a", 0, 0, 0], ["O", "4c", 0.4497, 0.25, 0.6124], ["O", "8d", 0.1976, 0.5602, 0.6942]], "relaxed_in": "r²SCAN", "starting_structure": "a calculated one from the Materials Project"}, "ground_state": {"method": "r²SCAN", "program": "our DFT code", "energy_above_hull_meV_per_atom": 9, "magnetic_order": "none"}, "notes_on_the_results": {"notes": ["The rest of the states lies in shells that aren't named, such as most elements' outer s, or in no orbital, as between the atoms. At the conduction-band bottom it is so large that the named shells are a poor description. Most metals' empty p shells aren't projected on, so their neighbours' counts and shares take in part of that weight.", "The remaining notes are on the crystal's structure and ground state.", "Another structure of this formula, one from the Materials Project in space group R-3, lies 8 meV per atom below the crystal."]}, "run_times": {"this_property": ["Our DFT code, r²SCAN single point with density of states (20 atoms, 100 k-points, 700-point k-mesh for the density of states): 21 s on 16 vCPUs (AMD EPYC)."]}}